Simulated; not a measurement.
{"molecule": "RhCl(OH)", "what": "The cross section and rate for the ionisation of chloro(hydroxo)rhodium by electrons, with its polarisability, in the gas", "formula": "HClORh", "ligands": {"OH": "hydroxo"}, "about": "Each species is calculated as one molecule in vacuum, in its lowest form found. Molecules are chosen to fill series, and some have never been made.", "series": ["The ions of MCl(OH), in the gas", "The ions of Rh(OH)X, in the gas", "The ions of RhClX, in the gas", "The ions of RhClₙ(OH), in the gas", "The ions of RhCl₂₋ₙ(OH)ₙ, in the gas"], "method": {"structure": "The lowest form found of the neutral, a quartet, from starts that the learned potential OrbMol-v2 proposed. It was relaxed in ωB97X-D3(BJ), in PySCF.", "cross_section": "The binary-encounter-Bethe (BEB) model of Kim and Rudd (Phys. Rev. A 50, 3954), a formula with no fitted constant, on the binding and kinetic energies of Hartree–Fock orbitals from PySCF 2.15.1. Those are in def2-TZVP. The level with the largest share (42%) of the orbital that ωB97X-D3(BJ)'s ion lacks is moved to ωB97M-V's vertical ionisation energy, as is any that lies above that, and the others keep Hartree–Fock's energies, which are often too deep. The rates depend strongly on those levels, so they're rougher than the peak. It's the total over all the ions that a collision gives, but leaves out excitation followed by autoionisation. Orbitals of like energies are listed together. Atoms beyond Ne have that basis uncontracted, and SBKJC core potentials, after Huo and Kim (Chem. Phys. Lett. 319, 576). Ionisation from those cores is left out.", "on_G₀W₀'s_levels": "The same sum, on ωB97X-D3(BJ)'s orbitals in that basis, with their binding energies from PySCF's G₀W₀ (density-fitted, by analytic continuation), and with no level moved. Each estimates a band of the photoelectron spectrum, without spin–orbit coupling, though beyond about 20 eV a real band often breaks up into satellites. Levels that DFT puts deeper than 40 eV only keep DFT's energies, and are marked so. A level's make-up is Löwdin's, in the free atoms' orbitals. Each spin has levels of its own, which only roughly stand for the ion's multiplets.", "dipole_and_polarisability": "ωB97M-V without its VV10 term, in PySCF, with all electrons in x2c-TZVPPall and diffuse functions. The polarisability is the electronic part alone, from the dipole in small static fields."}, "checks_against_measurements": ["On 1 measured peak cross section of a transition metal's compound, BEB on Hartree–Fock's levels is off by 0.30 Å² (2.0%), but that is too few to judge. BEB on G₀W₀'s levels is off by 9.7%.", "The rates, and the cross sections away from the peak, aren't checked.", "On 23 measured first photoelectron bands of transition metals' compounds (mostly closed shells), G₀W₀ is off by a mean of 0.25 eV (2.6%) and at most 0.7 eV, which passes the limit of 5% that was set beforehand. Their deeper levels aren't checked.", "On 16 measured polarisabilities (of hydrides, halides, three metallocenes and OsO4), ωB97M-V is off by a mean of 0.31 Å³ (3.6%), which passes the limit of 6% that was set beforehand, as do its trends. It had no case like this one, so this counts as unchecked."], "vertical_ionisation_energy_eV": {"ωB97M-V": 10.04, "PBE0-D3(BJ)": 9.69, "r²SCAN-D4": 9.35, "B2GP-PLYP-D3(BJ)": 9.93, "CCSD(T)": 9.88}, "Hartree–Fock_orbitals_[binding_eV,kinetic_eV,electrons]": [[11.6, 38.1, 4], [12.0, 37.3, 1], [12.4, 54.1, 1], [12.5, 46.2, 1], [13.0, 48.2, 1], [13.2, 54.1, 1], [13.7, 45.5, 1], [14.7, 65.4, 1, "moved to the ionisation energy"], [14.8, 59.2, 1], [15.2, 62.7, 1], [16.0, 76.8, 2], [17.9, 72.3, 2], [18.2, 51.8, 1], [19.6, 58.1, 1], [28.6, 15.8, 2], [35.0, 73.4, 2], [64.2, 65.6, 3], [69.9, 65.1, 2], [71.6, 65.9, 1], [102.4, 43.6, 1], [107.5, 43.3, 1], [558.7, 794.4, 2]], "BEB_cross_section_Å²": {"12 eV": 0.142, "15 eV": 1.18, "20 eV": 3.22, "30 eV": 6.15, "50 eV": 8.72, "70 eV": 9.42, "100 eV": 9.41, "200 eV": 7.82, "500 eV": 4.78, "1000 eV": 2.95}, "its_peak": {"eV": 83, "Å²": 9.5}, "BEB_rate_coefficient_for_Maxwellian_electrons_m³_per_s": {"kT = 2 eV": {"value": 1.6e-16, "with_the_methods'_highest_and_lowest_ionisation_energies": [1.6e-16, 1.8e-16]}, "kT = 3 eV": {"value": 1.6e-15, "with_the_methods'_highest_and_lowest_ionisation_energies": [1.6e-15, 1.7e-15]}, "kT = 5 eV": {"value": 1.1e-14, "with_the_methods'_highest_and_lowest_ionisation_energies": [1.1e-14, 1.2e-14]}, "kT = 10 eV": {"value": 6.2e-14, "with_the_methods'_highest_and_lowest_ionisation_energies": [6.2e-14, 6.3e-14]}}, "on_G₀W₀'s_levels": {"G₀W₀_levels_[binding_eV,kinetic_eV,electrons,make-up]": [[9.9, 74.0, 2, "98% Rh 4d"], [10.2, 55.0, 1, "38% Rh 4d, 23% Cl 3p"], [10.4, 59.7, 1, "45% Cl 3p, 31% Rh 4d"], [10.8, 49.1, 1, "54% Cl 3p, 33% Rh 4d"], [11.3, 32.5, 2, "71% Cl 3p, 25% O 2p"], [11.5, 75.4, 2, "97% Rh 4d"], [12.1, 38.4, 1, "60% Cl 3p, 25% O 2p"], [12.2, 43.9, 2, "50% Cl 3p, 42% O 2p"], [12.3, 48.9, 1, "52% O 2p, 27% Rh 4d"], [13.3, 47.0, 1, "43% O 2p, 34% Cl 3p"], [13.4, 50.4, 1, "45% Cl 3p, 38% Rh 4d"], [14.2, 62.6, 1, "62% Rh 4d, 30% O 2p"], [14.6, 61.1, 1, "48% Rh 4d, 37% O 2p"], [17.2, 54.1, 1, "66% O 2p"], [17.8, 56.3, 1, "59% O 2p, 21% Rh 4d"], [24.4, 16.0, 2, "92% Cl 3s"], [30.3, 74.2, 1, "76% O 2s"], [31.1, 75.5, 1, "77% O 2s"], [57.2, 65.6, 3, "99% Rh 4p", "DFT's"], [58.8, 65.5, 2, "100% Rh 4p", "DFT's"], [61.0, 65.7, 1, "99% Rh 4p", "DFT's"], [90.7, 43.9, 1, "99% Rh 4s", "DFT's"], [92.8, 44.0, 1, "99% Rh 4s", "DFT's"], [523.5, 793.9, 2, "100% O 1s", "DFT's"]], "BEB_cross_section_Å²": {"10 eV": 0.00933, "12 eV": 0.453, "15 eV": 2.02, "20 eV": 4.57, "30 eV": 7.92, "50 eV": 10.7, "70 eV": 11.4, "100 eV": 11.2, "200 eV": 9.21, "500 eV": 5.57, "1000 eV": 3.42}, "its_peak": {"eV": 78, "Å²": 11.4}, "BEB_rate_coefficient_for_Maxwellian_electrons_m³_per_s": {"kT = 2 eV": 3e-16, "kT = 3 eV": 2.5e-15, "kT = 5 eV": 1.6e-14, "kT = 10 eV": 8.1e-14}, "agreement": "Its first level, at 9.87 eV, is 2% below ωB97M-V's vertical ionisation energy without its spin–orbit shift. Its peak is 20% above that on Hartree–Fock's levels, and its rate at kT = 3 eV is 62% above theirs."}, "in_ωB97M-V": {"dipole_moment_D": 2.28, "mean_polarisability_Å³": 8.26}, "atoms_in_ωB97X-D3(BJ)_Å": "Rh 0.000 0.000 0.000; Cl -1.833 1.131 -0.500; O 1.465 -1.071 0.439; H 1.470 -2.004 0.667", "run_times": ["ωB97X-D3(BJ) relaxations of a neutral species, with its vibrations, and its single points in four functionals and with spin–orbit coupling, and its ions at that structure, its Hartree–Fock orbitals and its dipole in small fields, in PySCF (4 atoms): 834 s on 4 vCPUs (AMD EPYC).", "ωB97X-D3(BJ) single points of a neutral and its cation, with the neutral's Hartree–Fock orbitals and G0W0 levels, in PySCF (4 atoms): 43 s on 4 vCPUs (Intel Xeon)."]}